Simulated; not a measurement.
{"formula": "CaY2Cu4Ga2", "space_group": "C2/m", "property": "orbital make-up of the electronic states", "method": {"name": "r²SCAN, with Löwdin's projections of the states", "program": "our DFT code", "known_error": "In our tests on 61 crystals, our DFT code and VASP agreed within 0.05 eV on a centre and 1 point on a share nine times in ten, but another choice of orbitals often changes a share by 10 to 60% of itself, and typically moves a centre by 0.1 eV, or by 0.3 for an early metal's d and 0.7 for a metal's p."}, "notes": ["Our DFT code projects the states on free atoms' orbitals, made orthogonal by Löwdin's method, and our own script averages over energy, so counts and shares are approximate.", "A shell's centre is the mean energy of the middle 80% of its filled states, over all its element's atoms, and its marks are the means around their 10% and 90% points. Its count includes its share of the bonds, so a formally empty shell has one too.", "Energies are from the Fermi level, and states are counted down to −12 eV, or −17 for Y 4d, Ga 4s and Ga 4p. A shell may have gaps between its marks, so its centre is a mean and needn't be a level. Weight in a distant band can pull a mark far out, and the centre too.", "Densities of states are of both spins, and are converged to about 5%, except beside narrow peaks and in dips. Those at the Fermi level are averaged over about 0.1 eV, so beside a steep edge they take in its tail.", "The rest of the states lies in shells that aren't named, such as most elements' outer s, or in no orbital, as between the atoms. Most metals' empty p shells aren't projected on, so their neighbours' counts and shares take in part of that weight.", "The empty d shell of Ca is projected on for the shares, and not for the counts.", "The d shells of Ca and Y are wide enough to take in part of the neighbours' states, so their weight in the filled states and at the Fermi level can be too high."], "structure": {"cell": {"a": 10.12, "b": 4.201, "c": 8.237, "beta": 101.11}, "sites": [["Ca", "2a", 0, 0, 0], ["Y", "4i", 0.3779, 0, 0.621], ["Cu", "4i", 0.0861, 0, 0.6327], ["Cu", "4i", 0.262, 0, 0.9212], ["Ga", "4i", 0.3098, 0, 0.2323]], "relaxed_in": "r²SCAN", "starting_structure": "a calculated one from the Open Quantum Materials Database"}, "values": {"filled_shells": {"Y 4d": {"electrons_per_atom": 2.1, "centre_eV": -2.16, "lower_mark_eV": -5.5, "upper_mark_eV": -0.3}, "Cu 3d": {"electrons_per_atom": 9.7, "centre_eV": -3.41, "lower_mark_eV": -4.1, "upper_mark_eV": -2.6}, "Ga 4s": {"electrons_per_atom": 1.3, "centre_eV": -6.87, "lower_mark_eV": -8.5, "upper_mark_eV": -2.4}, "Ga 4p": {"electrons_per_atom": 3.1, "centre_eV": -2.54, "lower_mark_eV": -5.2, "upper_mark_eV": -0.5}}, "states_at_the_fermi_level_per_eV_per_atom": 0.52, "mean_states_per_eV_per_atom_in_ranges_from_the_fermi_level": {"−1.5 to 0 eV": 0.49, "−0.3 to 0 eV": 0.46, "0 to 0.3 eV": 0.6, "0 to 1.5 eV": 0.65}, "shares_at_the_fermi_level_percent": {"Y 4d": 44, "Ga 4p": 21, "Cu 3d": 9, "Ca 3d": 8, "Ga 4s": 1, "the rest": 17}, "states_at_the_fermi_level_per_eV_per_atom_of_its_element": {"Ca 3d": 0.4, "Y 4d": 1.03, "Cu 3d": 0.1, "Ga 4s": 0.024, "Ga 4p": 0.49}}, "ground_state": {"method": "r²SCAN", "program": "our DFT code", "energy_above_hull_meV_per_atom": 51, "magnetic_order": "none"}, "notes_on_the_results": {"notes": ["Within 1.5 eV of the Fermi level the density of states, per eV and atom and averaged over about 0.1 eV, is highest (0.81) at +0.95 eV. Within 1.5 eV of the Fermi level it is lowest (0.42) at the lower end of that range."]}, "run_times": {"this_property": ["Our DFT code, r²SCAN single point with density of states, 2 runs (9 atoms, 405 k-points, 2,312-point k-mesh for the density of states): 45 to 46 s each on 16 vCPUs (AMD EPYC).", "Of these, the runs added for the analysis of the shells (methods run: r²SCAN) used 12 vCPU-minutes.", "Of these, the runs added for the analysis of the Fermi level (methods run: r²SCAN) used 12 vCPU-minutes.", "A calculation may also rest on runs that weren't added for it."]}}